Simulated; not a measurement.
{"formula": "C2H8ONI", "space_group": "P-1", "property": "lattice thermal conductivity", "of": {"temperature_K": 600}, "method": {"name": "the phonons' Boltzmann equation with three-phonon, four-phonon and isotope scattering, and wave-like tunnelling between branches, on forces from r²SCAN+rVV10", "program": "The DFT code, phono3py 4.13 and FourPhonon 1.3, with our own scripts for the force constants", "known_error": "In our tests near 300 K, some in PBEsol, crystals that were too anharmonic for this method or had imaginary modes came out at 0.3 to 4 times the measured value."}, "notes": ["Wavevectors q are in the reciprocal axes of the conventional cell.", "The values leave out spin–orbit coupling.", "The remaining notes are on the crystal's structure and ground state.", "In a crystal of molecules, the gap in r²SCAN+rVV10 was typically 35 to 45% narrower than by G₀W₀ in our tests.", "With spin–orbit coupling a gap in r²SCAN+rVV10 is usually too narrow, so it needn't be nearer the real one than the gap without."], "caution": "Some of these results are doubtful; see the notes after them.", "values": {"conductivity_W_per_m_K": null}, "structure": {"cell": {"a": 4.616, "b": 7.452, "c": 8.106, "alpha": 85.34, "beta": 78.1, "gamma": 77.47}, "sites": [["C", "2i", 0.0635, 0.1897, 0.0856], ["C", "2i", 0.1249, 0.3536, 0.1604], ["H", "2i", 0.0136, 0.766, 0.0328], ["H", "2i", 0.0806, 0.541, 0.8064], ["H", "2i", 0.0696, 0.9991, 0.7489], ["H", "2i", 0.1007, 0.2437, 0.4084], ["H", "2i", 0.2702, 0.0845, 0.0565], ["H", "2i", 0.2918, 0.414, 0.0705], ["H", "2i", 0.2842, 0.4163, 0.3651], ["H", "2i", 0.4578, 0.2108, 0.2907], ["O", "2i", 0.1653, 0.8867, 0.8038], ["N", "2i", 0.2491, 0.3004, 0.3166], ["I", "2i", 0.3599, 0.756, 0.3353]], "relaxed_in": "r²SCAN+rVV10", "starting_structure": "a measured one from the Crystallography Open Database"}, "ground_state": {"method": "r²SCAN+rVV10", "program": "dft", "energy_above_hull_meV_per_atom": 100, "magnetic_order": "none"}, "notes_on_the_results": {"notes": ["The conductivity isn't settled, since the calculation gives its phonons a mean width of 53.5% of their frequencies, counting none as over 100%, which is too wide for the method, whose limit is 8%. That width may be the method's error, since the crystal has stiff bonds, with phonons up to 3500 cm⁻¹, and where such bonds swing, as in a molecular ion, this method can overstate four-phonon scattering. Without four-phonon scattering, whose calculated rates are unsure once they are so high, the mean width would be 5.8%. The fitted force constants give no imaginary phonon.", "Much of the heat would pass by tunnelling between modes, which this method overestimates in a crystal of weakly bound layers, chains or molecules. The solution itself came to 3.33 W/(m K), as a mean over directions. That and the figures below may be far off, and count as no values. In our tests, crystals that were too anharmonic mostly came out at 0.4 to 0.9 times their measured conductivities, but CuI at 4 times. The force constants were fitted to the forces in 142 randomly displaced supercells, with Born charges found by perturbation theory with r²SCAN.", "By direction, the solution came to 3.54 W/(m K) along a, 3.29 along b and 2.54 along c, and its principal values are 2.05, 3.47 and 4.47. The lowest lies 36° from c. The lowest isn't settled, since much of it is tunnelling between modes, which this method overestimates across weakly bound layers or chains. The middle principal value, 3.47, may be too high, since 97% of it is tunnelling between modes, which this method overestimates across weakly bound chains or molecules.", "The heat capacity is 2.30 MJ/(m³ K). In displacements as large as classical thermal motion's, the cubic forces are 18% of the harmonic ones. The strongest bonds set that figure, which says little of a loosely held atom. Over all the modes, most of which carry little heat, the phonons' widths are on average 53.5% of their frequencies, and would be 5.8% without four-phonon scattering. Four-phonon collisions make 58% of the scattering of those that carry the heat.", "Half of the heat is carried by phonons below 26 cm⁻¹, and nine tenths below 48, in a spectrum that reaches 3500 and whose widest gap runs from 1654 to 3027. Half is carried by free paths of over 3.7 nm, in modes that hold 0.36% of the heat capacity. Half is carried by phonons that are faster than 1.7 km/s, and half by those that live longer than 1.9 ps. These medians follow whichever modes still carry the heat, so more scattering can raise them.", "By frequency, 29% of the heat is carried below 20 cm⁻¹, and from there, in steps of 10 cm⁻¹, the shares are 32, 24, 6, 3, 0, 0 and 1%, with 4% above 90. By branch, counted from the lowest at each wavevector, the first 6 carry 31, 37, 21, 3, 1 and 2%, and the other 72 together 5%.", "These are the 8 modes with the largest shares of the heat on this mesh of 225 wavevectors, each with its number of equivalent wavevectors, its frequency, speed and lifetime, and their joint share: branch 2 at q = (1/9, 0, 0), ×2, 16 cm⁻¹, 2.2 km/s, 5.3 ps, 5.9%; branch 3 at q = (1/9, 0, 0), ×2, 26 cm⁻¹, 3.0 km/s, 2.9 ps, 5.6%; branch 1 at q = (1/9, 1/5, 0), ×2, 19 cm⁻¹, 1.7 km/s, 5.7 ps, 3.7%; branch 1 at q = (1/9, 0, 0), ×2, 12 cm⁻¹, 1.7 km/s, 5.4 ps, 3.6%; branch 2 at q = (0, 1/5, 0), ×2, 19 cm⁻¹, 2.0 km/s, 3.4 ps, 3.4%; branch 3 at q = (0, 0, 1/5), ×2, 26 cm⁻¹, 2.9 km/s, 1.6 ps, 2.9%; branch 3 at q = (1/9, 1/5, 0), ×2, 34 cm⁻¹, 2.4 km/s, 2.0 ps, 2.8%; branch 2 at q = (1/9, 0, 1/5), ×2, 21 cm⁻¹, 1.9 km/s, 3.4 ps, 2.6%. The modes nearest Γ also stand for the longer waves that the mesh misses, so their shares, and those of the lowest frequencies, depend on the mesh. The four-phonon rates are sampled at random, so the lifetime and share of a mode that is scattered mostly that way can be far off.", "It would be 7% higher without four-phonon scattering, the same with one isotope of each element, and the same by relaxation times, which treat every collision as resisting the flow. Tunnelling between modes gives 97% of it, or 3.2 W/(m K), which is left out of the shares of the heat above. In grains of 100 nm, whose walls scatter every phonon, it is 3.32 W/(m K), or 100% as much. That includes 3.2 W/(m K) of tunnelling, which was calculated again with the walls' scattering added to the modes' widths. Of the heat in those grains, tunnelling aside, half is carried below 26 cm⁻¹ and nine tenths below 48, and the lowest three branches carry 88%. Tunnelling isn't calculated again for the mean values without four-phonon scattering and with one isotope of each element, but is held at 3.2 W/(m K).", "By the fitted force constants, the lowest optical mode at Γ is 38 cm⁻¹, with 85% of its kinetic energy on I; and the lowest mode of the waves that double the cell, at q = (0, 0, 1/2), is 30 cm⁻¹, moving the atoms mostly along b, with 69% of its kinetic energy on I and 12% on C. Under 40 cm⁻¹ the fit can be off by tens of cm⁻¹, and can hide a weak instability. A mode can be low because its atoms are heavy, so these shares needn't show which atom is held most loosely.", "At 600 K its phonons are strongly damped. Heat then also shifts their frequencies, which is left out, and can change the value by a third or more. The widths and the four-phonon share may be too high, and the conductivity too low, since the crystal has stiff bonds, with phonons up to 3500 cm⁻¹, and where such bonds swing, as in a molecular ion, this method can overstate four-phonon scattering. Hydrogen's zero-point motion is large, and its effect on the force constants is left out. In our test, r²SCAN gave LiH 1.5 times its measured conductivity, and NaH 3 times a pressed pellet's.", "A separate calculation of its harmonic spectrum, by frozen waves, found no imaginary mode at its own wavevectors."]}, "run_times": {"this_property": ["Drawing of randomly displaced supercells: 5 s on 4 vCPUs (Intel Xeon).", "r²SCAN+rVV10 single point, 146 runs: from 4 s (104 atoms, 4 k-points) to 15 s (130 atoms, 6 k-points) on 16 vCPUs, summing to 17 min.", "r²SCAN DFPT permittivity and Born charges with their ground state (26 atoms, 40 k-points, further k-points of its own for the field's response): 13 s on 16 vCPUs (AMD EPYC).", "phono3py and FourPhonon, phonon Boltzmann transport with three-phonon scattering and randomly sampled four-phonon processes, after a fit of force constants to given forces (26 atoms, 225 three-phonon q-points): 24 min on 16 vCPUs (AMD EPYC).", "Together these used 11 vCPU-hours."]}}